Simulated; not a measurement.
{"what": "One H atom of 5 eV hits bare Mo(110), along the normal, as an ion from a plasma would", "aimed_at": "a point 0.1 Å from the highest Mo atom", "series": "Other records change one of the energy, the projectile, the angle, the aim and the surface.", "method": "Born–Oppenheimer dynamics on r²SCAN forces from plane-wave PAW DFT in VASP, at a cutoff of 400 eV, with the PAW files Mo_sv_GW and H_GW, the Γ point, Gaussian smearing of 0.2 eV and no dipole correction. Our script moved the atoms by velocity Verlet, with a varying time step. The slab was relaxed in r²SCAN, to forces of 0.03 eV/Å, and starts at rest, with no thermal or zero-point motion. The H arrives as a neutral atom with 5 eV far from the surface, and stands for an ion that has been neutralised on its way in. It starts 1.1 Å beyond a bond's length, without spin, which the metal would soon quench, and at the speed that gives the total energy of the spin-polarised atom far away. The atoms at the slab's back are on weak springs, with friction and a mass of at least 16 daltons, so that they take up the shock as a deep solid would. Atoms over 5.4 Å to the side of the first contact have a weaker friction, which takes up what would have spread sideways, unless the projectile has touched them or they're off their sites. Spin-polarised states are tried as atoms come loose, but only for H and for those with two or more unpaired electrons when free, and not always for fast ones, which can be taken out from 1 Å beyond a bond's length. If a trial's state is lower, and the atom or group that gains the moment is loose, that gets the difference back as motion, having been pulled back by too high a state. Otherwise the difference is lost. Whatever comes clear of the slab is taken out of the cell, and its energy is corrected for the rest of its way by calculating it and the slab apart. The run ends 60 fs after the last atom had 1 eV or was on its way out, or at a limit of time or steps. It goes on for up to 510 fs after the hardest collision while a halogen, or a projectile heavier than He, is driven in and most of the energy is potential, since it may then rebound. If a bond has changed, an atom other than H is over 2 Å from its place, or the slab has gained or lost an atom, it's then relaxed with its back held, which is a sudden quench.", "surface": "The slab was cut from the bulk crystal, with 5 atomic layers. The lowest 2 are held at the bulk's places. For this impact it was repeated sideways, to 2.17 times the area. The cell is Mo₁₃₀, over 182 Å², and 8.8 Å thick. Here only 26 atoms count as its back, and the rest are free.", "known_errors": "This is one trajectory, and no yield or mean. The first collision changes smoothly with the aim and the energy, but what leaves and what damage stays can change wholly with a shift of a few tenths of an Å, as a real surface's vibrations would bring. The surface is undamaged, where one under a plasma is soon disordered. The electrons stay in their ground state, so an ion's neutralisation energy and any heating of the electrons are left out. For H on a metal the loss to the electrons may well be larger than the loss to the atoms that is calculated here: in simulations with electronic friction, H of 2.76 eV on W(110) gave the atoms only 3 to 16% of its mean loss (Martin-Barrios et al., Phys. Chem. Chem. Phys. 24, 20813 (2022)). The usual cells' sizes and frictions were tested with the learned potential NEP89 and a ZBL repulsion, on 780 impacts of Ar at 25 to 75 eV on 13 surfaces, against cells of about 800 to 1,500 atoms, which for the amorphous ones were wider but no deeper. The projectile's fate was the same in 97%, and the energy that it kept differed by a mean 0.4% of the impact's. Where either cell lost an atom off its top, both lost as many in about 70%. The counts of broken bonds differed by 28% of their mean. This sort of impact hasn't been checked against measurements.", "doubts": ["Some of these results are doubtful; see the notes after them."], "depths": "Depths count down from the host's top, which is the highest atom of its own elements in the slab at rest, outside any loose molecule, and are negative above that. Bonds are judged by distance.", "first_atoms_near_the_line_of_flight_in_r²SCAN": [{"atom": "Mo", "depth_Å": 0.0, "off_the_line_by_Å": 0.1, "bonded_to": "10 Mo", "its_shortest_bond_Å": 2.64, "Bader_charge_e": -0.06}, {"atom": "Mo", "depth_Å": 2.12, "off_the_line_by_Å": 1.47, "bonded_to": "14 Mo", "its_shortest_bond_Å": 2.64, "Bader_charge_e": 0.06}, {"atom": "Mo", "depth_Å": 2.12, "off_the_line_by_Å": 1.67, "bonded_to": "14 Mo", "its_shortest_bond_Å": 2.64, "Bader_charge_e": 0.06}, {"atom": "Mo", "depth_Å": 4.37, "off_the_line_by_Å": 0.1, "bonded_to": "14 Mo", "its_shortest_bond_Å": 2.72, "Bader_charge_e": 0.02}], "outcome_in_r²SCAN": "The H is reflected, and keeps 4.77 eV (95.5% of its energy). Nothing else leaves within 74 fs. No bond is left broken or new.", "the_trajectory_in_r²SCAN": {"fs": 74, "steps": 61, "the_projectile's_greatest_depth_Å": -1.06, "its_closest_approaches_Å": {"Mo": 1.07}, "what_came_clear": [{"what": "H", "through": "the top", "clear_after_fs": 12, "kinetic_energy_far_away_eV": 4.77, "degrees_from_the_normal": 13, "turned_by_degrees": 167, "cost_of_the_rest_of_its_way_when_taken_out_eV": 0.56}], "greatest_kinetic_energy_of_one_of_the_slab's_atoms_eV": {"Mo": {"in_the_trajectory": 0.23, "from_a_head-on_collision_of_two_free_atoms": 0.21}}, "where_the_energy_is_at_the_end_eV": {"the_motion_of_all_that_left": 4.77, "the_motion_of_all_that_stayed": 0.06, "potential_energy": 0.13, "taken_up_by_friction": 0.0, "lost_by_the_total's_error": 0.02}, "some_steps": {"columns": ["fs", "the projectile's depth, Å", "its kinetic energy, eV", "its nearest atom, Å", "the slab's kinetic energy, eV", "the potential energy, eV"], "rows": [[0.3, -2.81, 5.64, "Mo 2.81", 0.0, -0.64], [2.1, -2.18, 6.82, "Mo 2.18", 0.0, -1.82], [3.8, -1.54, 6.98, "Mo 1.55", 0.0, -2.0], [5.9, -1.06, 0.07, "Mo 1.07", 0.06, 4.95], [6.8, -1.22, 3.92, "Mo 1.23", 0.18, 0.89], [8.7, -1.85, 7.02, "Mo 1.89", 0.23, -2.26], [10.5, -2.46, 5.95, "Mo 2.53", 0.21, -1.17], [56.0, null, null, null, 0.05, 0.15]]}}, "the_hardest_collision": {"about": "The step with the greatest force on the projectile, before anything had left. Its potential energy counts from the slab at rest and the projectile far away, and is a single point in each method on r²SCAN's structures. ", "fs": 5.9, "depth_Å": -1.06, "nearest_atom": "Mo", "distance_Å": 1.07, "r²SCAN_force_eV_per_Å": 34.4, "the_projectile's_kinetic_energy_eV": 0.07, "potential_energy_eV": {"r²SCAN": 4.94, "r²SCAN+rVV10": 4.93, "PBEsol": 4.86, "RPBE": 5.16}, "the_methods'_spread": "0.30 eV, which is 6% of the impact's energy"}, "starting_structure": {"about": "36 atoms at and beneath the first contact, relaxed in r²SCAN. All places are in Cartesian Å, with x and y from the aim, and z from the host's top. The line of flight crosses x = y = 0 at z = 0.00.", "cell": [[8.532, -10.725, 0.0], [13.745, 4.022, 0.0], [0.0, 0.0, 22.8]], "atoms": ["Mo -0.09 -0.03 0.00", "Mo 2.28 -1.37 0.00", "Mo 0.38 2.65 0.00", "Mo -0.57 -2.71 0.00", "Mo -2.46 1.31 0.00", "Mo 2.75 1.31 0.00", "Mo -2.94 -1.37 0.00", "Mo 1.80 -4.06 0.00", "Mo -1.99 3.99 0.00", "Mo 5.12 -0.03 0.00", "Mo 3.22 3.99 0.00", "Mo -3.41 -4.06 0.00", "Mo -5.31 -0.03 0.00", "Mo 4.65 -2.72 0.00", "Mo 0.85 5.33 0.00", "Mo 1.33 0.64 -2.12", "Mo -1.52 -0.70 -2.12", "Mo 0.85 -2.04 -2.12", "Mo -1.04 1.98 -2.12", "Mo 3.70 -0.70 -2.12", "Mo 1.80 3.32 -2.12", "Mo -1.99 -3.39 -2.12", "Mo -3.89 0.64 -2.12", "Mo 4.17 1.98 -2.12", "Mo 3.22 -3.39 -2.12", "Mo -0.57 4.66 -2.12", "Mo 0.38 -4.73 -2.12", "Mo -3.41 3.32 -2.12", "Mo -4.36 -2.04 -2.12", "Mo -0.09 -0.03 -4.37", "Mo 2.28 -1.37 -4.37", "Mo 0.38 2.65 -4.37", "Mo -0.57 -2.71 -4.37", "Mo -2.46 1.31 -4.37", "Mo 2.75 1.31 -4.37", "Mo -2.94 -1.37 -4.37"]}, "notes_on_the_results": {"doubts": ["The total energy's final error, of 0.02 eV (under 1% of the impact's energy), is over a tenth of the little that the projectile lost."]}, "run_times": ["r²SCAN relaxation in VASP, 2 runs (130 atoms): 4,029 to 4,378 s each on 32 vCPUs (AMD EPYC).", "single points of a free atom or molecule in VASP, in several spin states (r²SCAN) (1 atoms): 30 s on 16 vCPUs (AMD EPYC).", "a leg of a r²SCAN trajectory in VASP, 2 runs (131 atoms): 2,317 to 12,326 s each on 32 vCPUs (AMD EPYC, Intel Xeon).", "single points in VASP (r²SCAN, r²SCAN+rVV10, PBEsol, RPBE), 2 runs (130 to 131 atoms): 2,013 to 2,795 s each on 32 vCPUs (AMD EPYC, Intel Xeon).", "single points of a free atom or molecule in VASP, in several spin states (r²SCAN, r²SCAN+rVV10, PBEsol, RPBE) (1 atoms): 65 s on 16 vCPUs (AMD EPYC).", "r²SCAN single point in VASP, with Bader's charges by critic2 (130 atoms): 1,314 s on 32 vCPUs (AMD EPYC)."]}